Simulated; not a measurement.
{"material": "Re(0001) on Si₃N₄(10−10) (β-silicon nitride structure)", "family": "metal films on covalent crystals", "design": {"metal": "Re(0001)", "substrate": "Si3N4(10-10)"}, "interface": "Re(0001) on Si₃N₄(10−10) (β-silicon nitride structure)", "metal_structure": "hcp", "model": "A clean film on a clean face, at 0 K. It is strained to a common cell with at least six of its atoms to a layer, and never to a smaller one or a multiple of that, even where the two lattices match, so it usually meets the face at many different sites. The work of adhesion is the work to part them, or twice the metal's surface energy if that is less. The contact angle follows from it by the Young–Dupré equation.", "method": "r²SCAN+rVV10 with PAW at 450 eV, in the DFT code. The learned potential PET-MAD searched for the face's reconstruction and the film's placing, and DFT relaxed the lowest that it found, with the ceramic's lower half held and the film's outer layers rigid. There is no dipole correction. Each material's crystal and surface energy, and an insulator's band edges, were calculated once beforehand, and aren't among this design's timed runs.", "check_against_measurements": {"summary": "This method failed its check. The work of adhesion was compared with published wetting, mostly read at second hand. Nearly all is of liquid drops, whose works were divided by 0.78, the median ratio of the liquids' measured tensions to the calculated surface energies. On 27 pairs, changes were 0.65 J/m² off, where 0.45 was allowed and predicting none gives 0.61, and the values were 0.7 J/m² too high on average, perhaps because the measured faces were oxidised. Changes of metal on one crystal were 0.44 off, against 0.70, and changes of crystal 0.92, against 0.36. The angle was not scored, and the height and the barrier are unchecked. Only six of the listed crystals were compared, and no film of Sb, Bi or a compound.", "properties": {}}, "work_of_adhesion_J_per_m2": 2.53, "work_to_part_J_per_m2": 2.53, "work_to_part_before_sides_relax_J_per_m2": 4.06, "work_to_part_by_PET_MAD_J_per_m2": 2.31, "given_back_as_sides_relax_J_per_m2": {"film": 0.47, "ceramic": 1.06}, "contact_angle_degrees": 102, "metal_surface_energy_J_per_m2": 3.21, "ceramic_surface_energy_mean_of_both_faces_J_per_m2": 2.86, "first_layer_above_highest_ceramic_atom_angstrom": 2.04, "first_layer_to_nearest_ceramic_atom": {"Re–Si": {"least_angstrom": 2.34, "mean_angstrom": 2.92, "film_atoms": 14, "film_atoms_near_the_least": 5, "near_means_within_angstrom": 0.35}, "Re–N": {"least_angstrom": 2.08, "mean_angstrom": 2.7, "film_atoms": 14, "film_atoms_near_the_least": 3, "near_means_within_angstrom": 0.35}}, "in_the_top_angstrom_of_a_cell_of_the_bare_face": "3 N and 3 Si", "area_angstrom2": 88.2, "film_principal_strains": [0.0036, -0.0429], "angle_as_laid_between_film_shortest_in_plane_bond_and_face_shortest_repeat_degrees": 23.6, "k_mesh": [3, 3, 1], "electron_barrier_with_HSE06_edges_eV": 3.49, "ceramic_HSE06_gap_on_its_mesh_eV": 5.77, "barrier_range_over_the_middle_atoms_eV": 0.85, "barrier_definition": "The bulk's HSE06 conduction edge, lined up on the electrostatic potential at the slab's middle atoms, less the slab's r²SCAN+rVV10 Fermi level. The range is the span of those atoms' line-ups. That span is between single sites of a thin, relaxed slab, and isn't the mean's error. In 173 test designs the innermost atoms alone moved the mean by at most about 0.25 eV.", "bulk_HSE06_and_r2SCAN_edges_seconds_on_16_CPUs": 40, "structure_relaxed_by_PET_MAD": {"cell_angstrom": [[-7.595, 5.808, 0.0], [-7.595, -5.808, 0.0], [0.0, 0.0, 31.197]], "elements": ["Si", "Si", "Si", "Si", "N", "N", "N", "N", "N", "N", "N", "N", "N", "N", "N", "N", "Si", "Si", "Si", "Si", "Si", "Si", "Si", "Si", "N", "N", "N", "N", "N", "N", "N", "N", "Si", "Si", "Si", "Si", "Si", "Si", "Si", "Si", "N", "N", "N", "N", "N", "N", "N", "N", "N", "N", "N", "N", "Si", "Si", "Si", "Si", "Si", "Si", "Si", "Si", "N", "N", "N", "N", "N", "N", "N", "N", "N", "N", "N", "N", "Si", "Si", "Si", "Si", "Si", "Si", "Si", "Si", "N", "N", "N", "N", "N", "N", "N", "N", "Si", "Si", "Si", "Si", "Si", "Si", "Si", "Si", "N", "N", "N", "N", "N", "N", "N", "N", "N", "N", "N", "N", "Si", "Si", "Si", "Si", "Re", "Re", "Re", "Re", "Re", "Re", "Re", "Re", "Re", "Re", "Re", "Re", "Re", "Re", "Re", "Re", "Re", "Re", "Re", "Re", "Re", "Re", "Re", "Re", "Re", "Re", "Re", "Re", "Re", "Re", "Re", "Re", "Re", "Re", "Re", "Re", "Re", "Re", "Re", "Re", "Re", "Re", "Re", "Re", "Re", "Re", "Re", "Re", "Re", "Re", "Re", "Re", "Re", "Re", "Re", "Re"], "positions_angstrom": [[-6.897, 3.63, 6.013], [-6.897, 0.726, 6.013], [-6.897, -5.082, 6.013], [-6.897, -2.178, 6.013], [-10.948, -0.727, 5.623], [-3.353, 2.177, 5.623], [-10.948, 2.177, 5.623], [-3.353, -0.727, 5.623], [-13.818, -0.726, 5.5], [-6.223, 2.178, 5.5], [-6.223, -3.63, 5.5], [-6.223, -0.726, 5.5], [-8.542, -2.178, 6.26], [-8.542, -5.082, 6.26], [-8.542, 0.726, 6.26], [-8.542, 3.63, 6.26], [-9.547, -0.726, 6.452], [-9.547, -3.63, 6.452], [-9.547, 2.178, 6.452], [-1.952, -0.726, 6.452], [-12.309, -0.726, 6.474], [-4.714, 2.178, 6.474], [-12.309, 2.178, 6.474], [-4.714, -0.726, 6.474], [-5.263, 3.63, 7.446], [-5.263, 0.726, 7.446], [-12.858, 0.726, 7.446], [-5.263, -2.178, 7.446], [-9.944, -0.726, 8.165], [-9.944, -3.63, 8.165], [-9.944, 2.178, 8.165], [-2.349, -0.726, 8.165], [-10.021, -2.178, 9.063], [-2.426, 0.726, 9.063], [-10.021, 0.726, 9.063], [-10.021, 3.63, 9.063], [-5.419, 3.63, 9.233], [-5.419, 0.726, 9.233], [-13.014, 0.726, 9.233], [-5.419, -2.178, 9.233], [-13.874, -0.726, 9.655], [-6.279, 2.178, 9.655], [-6.279, -3.63, 9.655], [-6.279, -0.726, 9.655], [-8.632, -2.178, 10.09], [-1.037, 0.726, 10.09], [-8.632, 0.726, 10.09], [-8.632, 3.63, 10.09], [-11.47, -2.178, 10.01], [-3.875, 0.726, 10.01], [-11.47, 0.726, 10.01], [-3.875, -2.178, 10.01], [-7.807, -0.726, 10.495], [-7.807, -3.63, 10.495], [-7.807, 2.178, 10.495], [-7.807, 5.082, 10.495], [-11.227, -2.177, 11.737], [-3.63, 0.726, 11.735], [-11.23, 0.72, 11.735], [-3.63, -2.179, 11.734], [-7.599, -0.717, 12.205], [-7.598, -3.63, 12.192], [-7.601, 2.183, 12.216], [-7.61, 5.076, 12.213], [-10.402, -0.726, 12.235], [-10.403, -3.63, 12.23], [-10.41, 2.172, 12.234], [-2.812, -0.726, 12.238], [-5.196, 3.631, 12.468], [-5.195, 0.732, 12.461], [-12.799, 0.709, 12.454], [-5.201, -2.175, 12.445], [-13.642, -0.737, 12.916], [-6.033, 2.181, 12.915], [-6.031, -3.636, 12.871], [-6.033, -0.72, 12.896], [-8.982, -0.716, 13.249], [-8.976, -3.63, 13.235], [-8.992, 2.17, 13.257], [-1.397, -0.735, 13.262], [-8.985, -2.178, 14.193], [-1.39, 0.734, 14.211], [-8.988, 0.728, 14.23], [-9.03, 3.613, 14.232], [-13.922, -0.745, 14.63], [-6.24, 2.177, 14.631], [-6.282, -3.637, 14.565], [-6.265, -0.712, 14.61], [-6.276, 3.623, 15.603], [-6.175, 0.724, 15.57], [-6.168, -5.074, 15.519], [-6.151, -2.194, 15.495], [-8.974, -2.178, 15.921], [-1.392, 0.747, 15.946], [-8.971, 0.718, 15.979], [-9.056, 3.624, 15.976], [-9.769, -0.754, 16.436], [-9.85, -3.598, 16.409], [-9.84, 2.124, 16.531], [-2.222, -0.677, 16.403], [-4.72, 3.616, 16.366], [-4.629, 0.699, 16.387], [-12.156, 0.713, 16.093], [-4.55, -2.184, 16.102], [-7.411, -2.259, 16.68], [-7.416, -4.988, 16.742], [-7.421, 0.773, 16.716], [-7.552, 3.644, 16.748], [-11.49, -0.705, 16.855], [-3.921, 2.193, 16.912], [-11.56, 2.162, 16.861], [-3.867, -0.796, 16.885], [-1.742, 0.163, 19.08], [-4.509, 0.668, 18.935], [-6.182, -1.452, 19.063], [-7.593, -3.56, 18.367], [-5.452, 3.187, 19.012], [-7.182, 1.018, 18.783], [-8.884, -0.968, 18.952], [-2.673, 2.677, 19.044], [-8.109, 3.55, 18.833], [-9.893, 1.63, 18.935], [-11.494, -0.532, 19.193], [-11.043, 3.981, 19.12], [-12.629, 1.914, 19.094], [-6.629, 5.682, 19.009], [-1.534, 1.748, 21.194], [-4.277, 2.186, 21.139], [-5.941, 0.133, 21.16], [-7.582, -1.972, 21.145], [-5.38, 4.681, 21.248], [-6.991, 2.596, 21.083], [-8.625, 0.546, 21.075], [-10.235, -1.554, 21.238], [-8.068, 5.058, 21.146], [-9.68, 3.026, 21.201], [-11.329, 0.994, 21.284], [-3.226, -0.278, 21.215], [-4.864, -2.352, 21.234], [-14.081, 1.35, 21.237], [-1.749, 0.244, 23.472], [-4.462, 0.659, 23.472], [-6.089, -1.415, 23.472], [-7.717, -3.489, 23.472], [-5.547, 3.148, 23.472], [-7.174, 1.074, 23.472], [-8.802, -1.0, 23.472], [-2.834, 2.734, 23.472], [-8.259, 3.563, 23.472], [-9.887, 1.489, 23.472], [-11.514, -0.585, 23.472], [-10.972, 3.978, 23.472], [-12.599, 1.904, 23.472], [-6.632, 5.638, 23.472], [-1.568, 1.766, 25.698], [-4.281, 2.18, 25.698], [-5.908, 0.106, 25.698], [-7.536, -1.968, 25.698], [-5.366, 4.67, 25.698], [-6.994, 2.595, 25.698], [-8.621, 0.521, 25.698], [-10.249, -1.553, 25.698], [-8.078, 5.084, 25.698], [-9.706, 3.01, 25.698], [-11.334, 0.936, 25.698], [-3.196, -0.309, 25.698], [-4.824, -2.383, 25.698], [-14.046, 1.351, 25.698]]}, "structure_relaxed_by_DFT": {"cell_angstrom": [[-7.595, 5.808, 0.0], [-7.595, -5.808, 0.0], [0.0, 0.0, 31.197]], "elements": ["Si", "Si", "Si", "Si", "N", "N", "N", "N", "N", "N", "N", "N", "N", "N", "N", "N", "Si", "Si", "Si", "Si", "Si", "Si", "Si", "Si", "N", "N", "N", "N", "N", "N", "N", "N", "Si", "Si", "Si", "Si", "Si", "Si", "Si", "Si", "N", "N", "N", "N", "N", "N", "N", "N", "N", "N", "N", "N", "Si", "Si", "Si", "Si", "Si", "Si", "Si", "Si", "N", "N", "N", "N", "N", "N", "N", "N", "N", "N", "N", "N", "Si", "Si", "Si", "Si", "Si", "Si", "Si", "Si", "N", "N", "N", "N", "N", "N", "N", "N", "Si", "Si", "Si", "Si", "Si", "Si", "Si", "Si", "N", "N", "N", "N", "N", "N", "N", "N", "N", "N", "N", "N", "Si", "Si", "Si", "Si", "Re", "Re", "Re", "Re", "Re", "Re", "Re", "Re", "Re", "Re", "Re", "Re", "Re", "Re", "Re", "Re", "Re", "Re", "Re", "Re", "Re", "Re", "Re", "Re", "Re", "Re", "Re", "Re", "Re", "Re", "Re", "Re", "Re", "Re", "Re", "Re", "Re", "Re", "Re", "Re", "Re", "Re", "Re", "Re", "Re", "Re", "Re", "Re", "Re", "Re", "Re", "Re", "Re", "Re", "Re", "Re"], "positions_angstrom": [[-6.897, 3.63, 6.013], [-6.897, 0.726, 6.013], [-6.897, -5.082, 6.013], [-6.897, -2.178, 6.013], [-10.948, -0.727, 5.623], [-3.353, 2.177, 5.623], [-10.948, 2.177, 5.623], [-3.353, -0.727, 5.623], [-13.818, -0.726, 5.5], [-6.223, 2.178, 5.5], [-6.223, -3.63, 5.5], [-6.223, -0.726, 5.5], [-8.542, -2.178, 6.26], [-8.542, -5.082, 6.26], [-8.542, 0.726, 6.26], [-8.542, 3.63, 6.26], [-9.547, -0.726, 6.452], [-9.547, -3.63, 6.452], [-9.547, 2.178, 6.452], [-1.952, -0.726, 6.452], [-12.309, -0.726, 6.474], [-4.714, 2.178, 6.474], [-12.309, 2.178, 6.474], [-4.714, -0.726, 6.474], [-5.263, 3.63, 7.446], [-5.263, 0.726, 7.446], [-12.858, 0.726, 7.446], [-5.263, -2.178, 7.446], [-9.944, -0.726, 8.165], [-9.944, -3.63, 8.165], [-9.944, 2.178, 8.165], [-2.349, -0.726, 8.165], [-10.021, -2.178, 9.063], [-2.426, 0.726, 9.063], [-10.021, 0.726, 9.063], [-10.021, 3.63, 9.063], [-5.419, 3.63, 9.233], [-5.419, 0.726, 9.233], [-13.014, 0.726, 9.233], [-5.419, -2.178, 9.233], [-13.874, -0.726, 9.655], [-6.279, 2.178, 9.655], [-6.279, -3.63, 9.655], [-6.279, -0.726, 9.655], [-8.632, -2.178, 10.09], [-1.037, 0.726, 10.09], [-8.632, 0.726, 10.09], [-8.632, 3.63, 10.09], [-11.47, -2.178, 10.01], [-3.875, 0.726, 10.01], [-11.47, 0.726, 10.01], [-3.875, -2.178, 10.01], [-7.807, -0.726, 10.495], [-7.807, -3.63, 10.495], [-7.807, 2.178, 10.495], [-7.807, 5.082, 10.495], [-11.224, -2.171, 11.735], [-3.626, 0.734, 11.732], [-11.223, 0.728, 11.732], [-3.625, -2.171, 11.732], [-7.602, -0.717, 12.202], [-7.599, -3.629, 12.191], [-7.602, 2.189, 12.212], [-7.611, 5.083, 12.214], [-10.399, -0.72, 12.23], [-10.398, -3.623, 12.227], [-10.404, 2.182, 12.229], [-2.808, -0.718, 12.237], [-5.2, 3.638, 12.442], [-5.2, 0.741, 12.431], [-12.801, 0.717, 12.421], [-5.206, -2.166, 12.412], [-13.636, -0.727, 12.903], [-6.031, 2.188, 12.903], [-6.024, -3.629, 12.856], [-6.03, -0.712, 12.876], [-8.982, -0.709, 13.251], [-8.974, -3.621, 13.239], [-8.989, 2.186, 13.257], [-1.396, -0.721, 13.268], [-8.991, -2.172, 14.194], [-1.405, 0.749, 14.221], [-8.992, 0.739, 14.22], [-9.028, 3.629, 14.233], [-13.893, -0.732, 14.609], [-6.234, 2.184, 14.61], [-6.259, -3.631, 14.538], [-6.259, -0.7, 14.58], [-6.242, 3.634, 15.586], [-6.166, 0.73, 15.543], [-6.154, -5.062, 15.504], [-6.13, -2.183, 15.464], [-8.943, -2.155, 15.93], [-1.367, 0.757, 15.964], [-8.96, 0.73, 15.972], [-9.014, 3.638, 15.984], [-9.745, -0.734, 16.434], [-9.812, -3.58, 16.477], [-9.817, 2.145, 16.516], [-2.188, -0.67, 16.442], [-4.664, 3.623, 16.302], [-4.61, 0.711, 16.35], [-12.147, 0.732, 16.102], [-4.508, -2.164, 16.02], [-7.374, -2.249, 16.649], [-7.395, -4.974, 16.714], [-7.406, 0.763, 16.697], [-7.503, 3.655, 16.733], [-11.473, -0.695, 16.865], [-3.923, 2.2, 16.933], [-11.536, 2.204, 16.84], [-3.864, -0.788, 16.86], [-1.755, 0.139, 19.089], [-4.512, 0.64, 18.962], [-6.213, -1.477, 19.065], [-7.599, -3.562, 18.355], [-5.484, 3.147, 19.047], [-7.182, 0.982, 18.757], [-8.893, -0.976, 19.004], [-2.634, 2.648, 19.036], [-8.126, 3.558, 18.871], [-9.877, 1.614, 18.98], [-11.516, -0.586, 19.2], [-11.091, 3.965, 19.087], [-12.615, 1.873, 19.039], [-6.651, 5.668, 19.074], [-1.554, 1.742, 21.158], [-4.281, 2.183, 21.127], [-5.948, 0.112, 21.127], [-7.6, -1.988, 21.117], [-5.41, 4.672, 21.242], [-7.008, 2.573, 21.062], [-8.63, 0.523, 21.072], [-10.278, -1.546, 21.226], [-8.109, 5.044, 21.162], [-9.708, 3.008, 21.155], [-11.378, 0.97, 21.223], [-3.229, -0.295, 21.168], [-4.876, -2.369, 21.17], [-14.12, 1.357, 21.152], [-1.768, 0.223, 23.468], [-4.48, 0.638, 23.468], [-6.108, -1.436, 23.468], [-7.736, -3.511, 23.468], [-5.566, 3.127, 23.468], [-7.193, 1.053, 23.468], [-8.82, -1.022, 23.468], [-2.853, 2.712, 23.468], [-8.278, 3.542, 23.468], [-9.906, 1.468, 23.468], [-11.533, -0.607, 23.468], [-10.99, 3.957, 23.468], [-12.618, 1.882, 23.468], [-6.65, 5.616, 23.468], [-1.587, 1.744, 25.694], [-4.3, 2.159, 25.694], [-5.927, 0.085, 25.694], [-7.555, -1.99, 25.694], [-5.385, 4.648, 25.694], [-7.012, 2.574, 25.694], [-8.64, 0.5, 25.694], [-10.267, -1.575, 25.694], [-8.097, 5.063, 25.694], [-9.725, 2.989, 25.694], [-11.352, 0.914, 25.694], [-3.215, -0.33, 25.694], [-4.842, -2.404, 25.694], [-14.065, 1.329, 25.694]]}, "notes_on_the_results": {"warnings": ["The ceramic's top, from which the height is taken, is at its highest Si, and 0.24 Å above the bare face's. Of the atoms in its outer 1 Å, 8 of 12 Si have risen by 0.11 to 0.84 Å, 6 of 12 N have risen by 0.10 to 0.49 Å, 4 of 12 Si have sunk by 0.13 to 0.25 Å and 4 of 12 N have sunk by 0.34 to 0.67 Å. The rest have kept their heights within 0.1 Å."]}, "run_times": ["search of a film's placings with PET-MAD (168 atoms): 246 s on 16 vCPUs (AMD EPYC).", "r²SCAN+rVV10 relaxation of a slab, 6 runs (56 to 168 atoms): 77 to 1,165 s each on 16 vCPUs (AMD EPYC, Intel Xeon).", "r²SCAN+rVV10 levels of a slab (168 atoms): 116 s on 16 vCPUs (AMD EPYC)."]}